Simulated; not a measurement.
{"formula": "SnSi2O6", "space_group": "C2/c", "property": "Seebeck coefficient against doping and temperature", "of": {"carriers": "holes"}, "method": {"name": "Boltzmann equation at a constant relaxation time, on r²SCAN's bands with spin–orbit coupling", "program": "The DFT code and BoltzTraP2 26.3.1", "known_error": "In our only tests with gaps over 1 eV in r²SCAN, on three oxides and TiCoSb, whose gaps reach 2.2 eV, it fell short of all 14 measured coefficients, typically by a third."}, "notes": ["BoltzTraP2 interpolated the bands from 191 k-points that symmetry leaves distinct, and misses further points near the edges by about 1 meV.", "Each mass is that of one parabolic band with as many holes and the same conductivity or Seebeck coefficient.", "While one sign of carrier conducts, the coefficient depends on how the relaxation time changes with energy, and not on its length. The second set of values has scattering in proportion to the density of states, which in doped crystals missed measurements by more, nearly always falling short, and sometimes had the wrong sign.", "Doping only moves the Fermi level in the static crystal's bands, which is crude at 10²¹ per cm³. Phonon drag and polarons are left out, and whether the crystal can be so doped or so heated isn't calculated.", "The remaining notes are on the crystal's structure and ground state.", "The gap in r²SCAN is typically 20 to 30% too narrow, by our tests."], "caution": "Some of these results are doubtful; see the notes after them.", "values": {"net_doping_per_cm3": [1e+18, 1e+19, 1e+20, 1e+21], "seebeck_coefficient_microvolt_per_K": {"300 K": [746, 548, 350, 159], "600 K": [812, 614, 415, 218], "900 K": [839, 641, 442, 243]}, "seebeck_coefficient_with_scattering_by_density_of_states_microvolt_per_K": {"300 K": [718, 520, 323, 135], "600 K": [794, 596, 398, 204], "900 K": [828, 629, 431, 233]}, "seebeck_coefficient_by_axis_microvolt_per_K": {"best conducting": {"300 K": [751, 553, 355, 164], "600 K": [814, 615, 417, 219], "900 K": [837, 638, 440, 240]}, "second": {"300 K": [724, 526, 328, 137], "600 K": [806, 608, 410, 218], "900 K": [855, 657, 459, 264]}, "third": {"300 K": [700, 502, 304, 109], "600 K": [782, 583, 386, 196], "900 K": [859, 661, 464, 275]}}, "conductivity_over_relaxation_time_1e18_per_ohm_m_s": {"300 K": [0.0058, 0.058, 0.58, 5.4], "600 K": [0.0049, 0.049, 0.49, 4.7], "900 K": [0.0042, 0.042, 0.42, 4.0]}, "conductivity_over_relaxation_time_by_axis_1e18_per_ohm_m_s": {"best conducting": {"300 K": [0.015, 0.15, 1.5, 14], "600 K": [0.013, 0.13, 1.3, 13], "900 K": [0.011, 0.11, 1.1, 11]}, "second": {"300 K": [0.0017, 0.017, 0.16, 1.4], "600 K": [0.0012, 0.012, 0.12, 1.1], "900 K": [0.0011, 0.011, 0.11, 1.0]}, "third": {"300 K": [0.00088, 0.0088, 0.086, 0.64], "600 K": [0.00052, 0.0052, 0.051, 0.45], "900 K": [0.00043, 0.0043, 0.043, 0.4]}}, "fermi_level_below_the_valence_band_top_eV": {"300 K": [-0.17, -0.11, -0.05, 0.03], "600 K": [-0.38, -0.26, -0.14, -0.01], "900 K": [-0.62, -0.44, -0.26, -0.07]}, "conductivity_mass_in_electron_masses": {"300 K": [4.8, 4.8, 4.9, 5.2], "600 K": [5.7, 5.7, 5.8, 6.0], "900 K": [6.7, 6.7, 6.8, 7.0]}, "seebeck_mass_in_electron_masses": {"300 K": [7.1, 7.1, 7.0, 6.7], "600 K": [5.9, 5.9, 5.9, 5.6], "900 K": [4.8, 4.8, 4.8, 4.6]}, "highest_power_factor_over_relaxation_time_1e10_W_per_m_K2_s": {"300 K": 14, "600 K": 22, "900 K": 24}, "doping_at_that_power_factor_per_cm3": {"300 K": 9e+20, "600 K": 1e+21, "900 K": 1e+21}, "seebeck_coefficient_at_that_power_factor_microvolt_per_K": {"300 K": 165, "600 K": 218, "900 K": 243}, "gap_of_these_bands_eV": 4.12}, "structure": {"cell": {"a": 9.703, "b": 8.918, "c": 5.355, "beta": 109.58}, "sites": [["Sn", "4e", 0, 0.1085, 0.25], ["Si", "8f", 0.1982, 0.4163, 0.2387], ["O", "8f", 0.1195, 0.0689, 0.6461], ["O", "8f", 0.143, 0.4934, 0.462], ["O", "8f", 0.1474, 0.2452, 0.1973]], "relaxed_in": "r²SCAN", "starting_structure": "a calculated one from the Materials Project"}, "ground_state": {"method": "r²SCAN", "program": "dft", "energy_above_hull_meV_per_atom": 52, "magnetic_order": "none"}, "notes_on_the_results": {"notes": ["The bands have a gap of 4.12 eV, against a gap of 4.12 eV without spin–orbit coupling.", "Within 0.3 eV of their top, the valence bands have maxima at the zone-boundary point k = (1, 0, 0) (one valley). Here k is in the reciprocal axes of the conventional cell. Valleys with a barrier of under 15 meV between them count as one.", "The values without an axis are for grains of all orientations side by side. In so low a symmetry the axes are the conductivity's principal ones, which are found anew at each doping and temperature. It can conduct under 5% as well along the third as it does at best, so the coefficient there is of little use.", "The highest power factor is sought among the dopings of 10¹⁷ to 10²¹ per cm³ that give the coefficient the carriers' own sign, and leave the Fermi level within 0.5 eV of the gap. At 600 and 900 K it is still rising at one of those limits."]}, "run_times": {"this_property": ["r²SCAN+SOC single point with band energies, 3 runs (18 atoms, 45 k-points): from 17 s (bands at 42 k-points) to 40 s (bands at 135 k-points) on 16 vCPUs (AMD EPYC), summing to 77 s.", "BoltzTraP2, band interpolation and Boltzmann transport (18 atoms, 11 bands, 191 irreducible k-points): 7 s on 4 vCPUs (AMD EPYC).", "BoltzTraP2, band interpolation and search for valleys (18 atoms, 11 bands, 191 irreducible k-points): 3 s on 4 vCPUs (AMD EPYC).", "Together these used 21 vCPU-minutes."]}}